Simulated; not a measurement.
{"formula": "K4PdO4", "space_group": "I4/m", "property": "optical response and colour of a metal", "method": {"name": "r²SCAN", "program": "dft", "known_error": "In our tests on 21 metals, its reflectance near 633 nm missed the measured one by 4 percentage points in the median, but by 19 to 28 in copper, TiN and AuAl₂, and in an earlier test by 38 in VN."}, "notes": ["The spectrum is that of independent particles, without local fields or spin–orbit coupling. The free electrons' damping isn't calculated, but taken as 0.1 eV. The transitions between bands are smeared by 0.1 eV, and their lifetimes, which would smooth peaks and dips, are left out.", "A reflectance is a flat surface's at normal incidence, and the colour is that of its mirror reflection in daylight. They and ε are means over polarisations. The film is free-standing and has that mean ε, and the sunlight is AM1.5G. The sphere is far smaller than the wavelength, and a value for a range is a mean over photon energy. The dip is the lowest clear local minimum from 390 to 750 nm, and its place is only rough.", "The lowest plasmon is taken as the first energy at which ε₁ rises through zero with an ε₂ under 2, or under 5 if that zero is sharp. The strongest peak of energy loss can lie far higher.", "The remaining notes are on the crystal's structure and ground state.", "Without a U, r²SCAN can turn an insulating oxide or halide with moments into a metal.", "r²SCAN can give a metal moments that are too large, or that the real one lacks, and can choose the wrong order."], "caution": "Some of these results are doubtful; see the notes after them.", "structure": {"cell": {"a": 7.82, "c": 5.316}, "sites": [["K", "8h", 0.2043, 0.4081, 0], ["Pd", "2a", 0, 0, 0], ["O", "8h", 0.0763, 0.763, 0]], "relaxed_in": "r²SCAN", "starting_structure": "a calculated one, made by putting other elements into a structure from the Materials Project or the Crystallography Open Database and relaxing it with the learned potential PET-OMat"}, "values": {"unscreened_plasma_energy_of_free_electrons_eV": 1.03, "least_unscreened_plasma_energy_over_polarisations_eV": 0.24, "polarisation_of_plasmon_and_onset": "along c", "lowest_plasmon_eV": 0.98, "interband_onset_eV": 5.35, "width_of_clear_window_above_plasmon_eV": 4.37, "reflectance_percent": {"450 nm": 9, "550 nm": 11, "633 nm": 21, "650 nm": 17}, "permittivity_at_633_nm": {"ε1": 5.5, "ε2": 4.5}, "dip_in_reflectance": {"wavelength_nm": 530, "reflectance_percent": 2}, "interband_ε2": {"0.5 eV": 0.97, "0.75 eV": 0.11, "1 eV": 6.3, "1.25 eV": 7.6, "1.5 eV": 2.4, "2 eV": 6.0, "3 eV": 0.02, "5 eV": 0.64}, "colour_CIELAB": {"L*": 47, "a*": 22, "b*": 24, "C*": 33}, "sunlight_absorbed_by_an_opaque_piece_percent": 79, "daylight_through_a_10_nm_film_percent": 85, "width_of_hyperbolic_range_eV": 0.49, "absorption_of_a_small_sphere_in_water_um2_per_um3": {"400 to 700 nm": 7.9, "700 to 1350 nm": 8.4}, "mean_interband_ε2_from_800_to_2500_nm": 3.6}, "ground_state": {"method": "r²SCAN", "program": "dft", "energy_above_hull_meV_per_atom": 42, "magnetic_order": "ferromagnetic"}, "notes_on_the_results": {"notes": ["The free electrons' plasma energy is 1.03 eV (0.2 across c and 1.7 along c). The plasmon is given for light polarised along c, where the crystal conducts best. With the transitions between bands, the lowest plasmon lies at 0.98 eV, where that polarisation's ε₁ rises through zero and ε₂, with the free electrons' part, is 0.46. By axis, the lowest plasmons are: 1.60 eV across c and 0.98 eV along c.", "Up to 8 eV, the mean ε₂ of the transitions between bands has 5 peaks, of which the lowest in energy and the most prominent are 7.5 at 1.2 eV, 6.1 at 2.0 eV, 4.2 at 4.3 eV and 14 at 5.4 eV. For light polarised along c, the ε₂ of the transitions between bands first reaches 1 at 5.35 eV. It stays under 1 from the plasmon up to 5.35 eV, which is a clear window of 4.37 eV.", "At 633 nm, by axis, ε is 7.2 + 6.7i across c and 2.2 + 0.07i along c. Depending on the polarisation, it reflects 30% across c and 4% along c, a contrast of 26 points.", "Between 0.5 and 5 eV, a small sphere of it in water absorbs with its most prominent peak at 2.16 eV, where its cross-section for each volume is 45 μm² per μm³ and ε is −2.0 + 2.5i for the polarisation that absorbs most. The sphere's plasmon needs ε₁ near −3.5 and a small ε₂.", "From 0.43 eV to 0.92 eV the crystal is hyperbolic: ε₁ is negative for one polarisation and positive for another, and in both larger in size than ε₂. The loss matters least at 0.54 eV, where ε is 5.5 + 0.63i across c and −7.2 + 1.9i along c. Its lower end is set by the positive ε₁, and just beyond it ε is 4.6 + 4.7i across c. Its upper end is set by the negative ε₁, and just beyond it ε is −0.37 + 0.45i along c.", "These are the figures of the magnetic order that is given, and can change much with that order. The plasma energy and colour can be far off if the moments are false. Its free electrons move almost only along one direction. Such a metal often opens a gap by a Peierls distortion, which needs a larger cell or less symmetry than the relaxation allows.", "The remaining notes are on the crystal's structure and ground state.", "The Pd ions lie on a symmetry axis and, by a rough count from the net moment, may have their d level partly filled. Uniform strains that split it led to no clearly lower state, but no run started from a Jahn–Teller distortion that alternates from ion to ion. So r²SCAN could have missed a gap that needs such a distortion, or an order of the orbitals or charges."]}, "run_times": {"this_property": ["r²SCAN single point with independent-particle optics (9 atoms, 768 k-points, 384-point k-mesh for the optics, 93 bands, k·p interpolation between the k-points, spin-polarised): 36 s on 16 vCPUs (Intel Xeon)."]}}